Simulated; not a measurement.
{"film": "Ni", "face": "Ni(111)", "precursor": "Ni(iPr-dad)2", "co_reactants": ["O2", "CH3OH"], "abbreviations": {"iPr-dad": "1,4-diisopropyl-1,4-diazabutadiene, C8H16N2"}, "about": "A calculated cycle of thermal atomic layer deposition (ALD), in growth on one face of the film itself, so it says nothing of nucleation on another material. Its values are calculated, and use a measurement only where they say so. The precursor and the process may never have been tried, and volatility wasn't calculated. * marks an adsorbed species, (g) a gas and (s) a solid. Formulas show which atoms are joined, and no multiple bonds.", "caveat": "In rev-vdW-DF2's tests of this slab with Cl, CO and an adatom, a finer k-mesh than the energies' moved an energy of adsorption by up to 0.01 eV (0.8%), a wider cell (where the site was the same) by 0.007 eV (0.4%), and more held layers by 0.01 eV (0.6%), where the percentages are of those energies' mean size. r²SCAN+rVV10 makes the clean slab a stronger magnet than rev-vdW-DF2 does (0.81 μB an atom against 0.65), and can stand apart on it: counted from CH₄ and H₂, it puts a C atom 0.48 eV higher, against at most 0.13 on the pure metals without spin.", "series": ["Thermal ALD on Ni(111) with O2 and then CH3OH, in which the metal's precursor changes", "Thermal ALD on Ni(111) from Ni(iPr-dad)2, in which the co-reactant changes", "Thermal ALD from Ni(iPr-dad)2 and O2 and then CH3OH, in which the film or its face changes"], "conditions": "Ni(iPr-dad)2 at 10 Pa for 2 s, then O2 at 100 Pa for 10 s, then CH3OH at 100 Pa for 10 s, each followed by 5 s in vacuum.", "method": {"slab": "The slab was cut from the crystal at rev-vdW-DF2's lattice (a = 3.497 Å), and is 6.1 Å thick, with its lowest 50% of atoms held. It's a magnet in rev-vdW-DF2, with up to 0.7 μB on an atom, and the learned potentials that proposed its structures take no spin.", "dft": "Plane-wave PAW DFT in our DFT code. Each adsorbed fragment and each step was calculated alone on a slab about 11 to 14 Å wide. Learned potentials proposed poses and paths, and rev-vdW-DF2 gave the structures and the adsorbates' harmonic vibrations. r²SCAN+rVV10, optB88-vdW and RPBE are single points on those. optB88-vdW is close kin to rev-vdW-DF2, so their agreement shows little. RPBE has no dispersion, and can leave a molecule unbound on those structures, which acts as a false barrier to its landing, so its kinetics means little for bulky precursors.", "network": "The steps were listed by rule: the loss of each ligand, the scissions of small fragments, chosen transfers of H and of ligands, and the ways to volatile products. A step outside that list may be faster. A metal complex or silane that any of our cycles doses is taken only in the pose in which it lands, even where a step makes it on the face. Some have a form that is lower by 0.2 to about 2 eV, so such a step can be far too slow. A larger ligand breaks down only by the one or two routes that a rough search with the learned potential PET-MAD found easiest, and takes H in one order. That choice matters: for one Ru precursor, adding other cycles' carbon fragments cut the growth 7 to 600 times, and the precursor's own deposition thousands of times.", "rates": "Harmonic transition-state theory, on the adsorbates' own modes less a saddle's lowest, with those under 50 cm⁻¹ raised to that, and ideal gases with their full entropy. There's no tunnelling, and equivalent paths count once. Diffusion and a molecule's landing in its adsorbed state are assumed to have no barrier. An atom joins or leaves a solid, with no barrier, as a bare adatom. On a flat face a lone one usually lies well above the solid, so the last ligand may leave more easily at a real step or island. A metal atom can also do so with one of the face's O, as at a kink, and in a further run with one halogen. Either can give etching, which may or may not be real. Where DFT's layers of a compound film's own elements, or of Al or Zn, gather into islands, atoms also pass straight between those and the solids, which can speed etching as well as growth, though a step's values are a lone adatom's. Other atoms first have to leave theirs.", "simulation": "Our own mean-field rate equations, with 15 sites a nm² and nothing fitted to measurements, ran from the clean face for up to 100 cycles. Residues can go on building up for thousands, so even a growth that isn't marked as still changing may later fall, or stop. By-products never return, one with a metal, Si or B but no C or H leaves no faster than its vapour pressure in that functional allows (where it isn't also a reactant, and the calculated solids and 100 Pa of O2 can make it up; RPBE's is often many powers of ten above the others', and can give false etching), and the face keeps its structure. In a cycle, residues stay on top and block the face, and a solid that their chemical potentials favour is only noted. The precursor was also run by itself, on the steps that all its cycles on this face share, and once more with its metal's carbides, nitrides, oxides and phosphides free to grow and one atomic layer of the film within reach. Any carbon of its own can also become graphite, with no barrier, in a third such run, and in no other. In those three its own O, and its N except on a nitride, are crowded as its other fragments are. No other solid has a surface of its own, so the model can miss the growth of an oxide that ends a real window. The cycles ended sooner only where they repeated exactly, or were very slow to integrate. Any others are marked as still changing if their deposit varied by over 5% plus 0.005 atoms a nm² in the last 30, unless they swing. A swing's mean can depend on the time steps. Bare foreign adatoms that are under 1e-20 a site name no solid, unless the face also holds islands of them, or bare carbon chains.", "crowding": "A fragment's binding weakens as in DFT's layers of it, or of one with the same two or more atoms other than H, and steeply beyond the densest, which a small cell can make too sharp for a large ligand. Any other, and NH3, is raised by the layer's spreading pressure times its van der Waals footprint, and if it's volatile by at most its binding. Any attraction in DFT's layers is left out, unless single atoms gather into islands. A gas with a calculated vapour pressure counts as volatile above 1e-4 Pa, a sharp switch that can itself start or stop the growth. Only this cycle's own layers lend their curves, so another cycle on this face may crowd the same fragment differently. A molecule that may lie on top of the layer takes almost no room, so one that evaporates slowly can pile up past a layer. A metal complex's saddle is raised as its reactants are, and any other by the mean of its two sides. There are no hydrogen bonds between unlike species, so NH3 and H2O are hindered too much. In 5678 of our rev-vdW-DF2 calculations of a fragment or a saddle in a layer of another, made after this rule was chosen, the mean rise was 0.52 eV, and 0.80 eV by this rule, whose mean error was 0.50 eV (77% of the rises' mean size). 40% of those layers were of O, CO, Cl or F, and 75% on pure metals. A full layer can jam, since a step's products need their whole size in it, which can give a false lack of growth. Growth can be very sensitive to those sizes: making one residue 7% smaller cut one cycle's a hundredfold, and giving fragments that differ only in H their own sizes, in place of one, moved some onsets by over 200 K, in several functionals alike. The model also assumes that H crowds only H, that bare metal atoms crowd only each other, that a co-reactant's own O, N, halogen, Si, B, Al or Zn species crowd only each other (but for O beside a halide or oxide precursor), and that all the rest crowd each other. In DFT's layers those groups do crowd each other. The assumption stands in for a real layer's defects and for reactions on top of it, so the groups' amounts can add up to more than a real face holds. One further run has a single group. Where a layer was calculated in two cells, and its lone fragment binds more strongly in the wider one than in the narrower, that gain is left out, as is any smaller repulsion."}, "checks_against_measurements": ["This model missed our pass mark against published processes (70% of each outcome right, and temperatures within 50 K, better than guessing their median and 75% in order). So did an earlier version, whose cases guided its changes. It ran at its own doses, on flat faces, and is fitted to no case, but wasn't built blind to any. Growth counted, self-limited or not, at any temperature that the paper tried, unless one foreign solid stayed favoured. The figures are rev-vdW-DF2's. Its new cases are too few for a pass. Of 6 processes that grew the metal, it grew it in 3, but all of those are just old cases with one more dose. In 6 that grew an oxide or a nitride, it grew no metal, but nothing else either. For 7 precursors, its temperatures of decomposition were a mean 219 K from the published ones (42% of the absolute temperature; +162 K with its sign), or 120 K (23%; +40 K) if their carbon can become graphite, against 85 K for guessing their median. Many of the published ones are only upper bounds, and one is disputed. On the old cases, which are no test of the changes, it grew the metal in 19 of the 24 that did (RPBE in 4, and rev-vdW-DF2 in 2 if every adsorbate crowds every other), and wrongly in 3 of the 11 that didn't. It was off by 78 K (16%; +58 K) in 18 lowest reported temperatures of growth, against 47 K for guessing, and by 267 K (50%; +255 K) in 8 of decomposition, or 126 K (24%; +37 K) with graphite, against 86 K. Temperatures outside 50 to 650 °C count as those ends, and without graphite 9 of the 15 precursors didn't decompose below 650 °C. Most of the processes that grew the metal burn the ligands of Ru, Rh or Ir, and none confirms the model's growth from a chloride, or of a silicide or an aluminide.", "The model also missed our pass mark on published processes for Co, Cu, Ni, Pt, W and four nitrides, with no silicide or aluminide among them. They were listed beforehand, but the model was then changed after runs on closely related cycles, and a few weren't calculated. In rev-vdW-DF2 it grew the metal in 13 of 15 that did (7 if every adsorbate crowds every other, and 4 in RPBE), though two of those were only a Cu precursor's own decomposition. The count stayed at 13 until more of nitrogen's steps were added, which made it 14, but that came after these results had been seen, so the gain is no test. It grew the metal in just 2 of 12 more that had been set aside as poorer tests. It grew a conducting nitride in 2 of 10 that did, and only from 450 °C. Of 28 that gave an oxide, another nitride or nothing, it wrongly grew the conductor in 11 (4 with that crowding), and nothing in 14. With O₂ or O₃ as the only co-reactant, all 12 processes of Co, Cu, Ni and W really gave oxides, but it gave the metal in 7. It was off by a mean 122 K (23% of the absolute temperature; +89 K with its sign) in 11 lowest reported temperatures of growth, most of all on the nitrides, against 79 K for guessing their median. In 11 temperatures of decomposition, many only bounds and none on Cu or Ni, it was off by 264 K (51%; +264 K), or 135 K (26%; +84 K) with graphite, against 66 K. Those figures count as 650 °C the 2 that didn't grow below that, and the 7 that didn't decompose (1 with graphite).", "Against the tabulated enthalpies of 26 whole reactions of 12 precursors (halides, carbonyls and RuO₄), for each molecule of precursor, the mean absolute error was 1.57 eV (47% of the mean size) in rev-vdW-DF2, 1.59 (47%) in r²SCAN+rVV10, 1.94 (57%) in optB88-vdW and 1.76 (52%) in RPBE. Every one was too far uphill in every method, so the methods' spread doesn't show this error. VASP repeated three of them in all but RPBE, and was a further 0.05 to 0.36 eV uphill (2% to 13% of the error). In rev-vdW-DF2, 93 differences between them of over 0.3 eV (5.1 on average) were 15% off, and 95% had the right sign. So rev-vdW-DF2 missed our pass mark (0.5 eV and 15%). For 3 that burn two precursors' ligands, the mean absolute error was 5.53 eV (8.9% of the mean size) in rev-vdW-DF2, 4.46 (7.1%) in r²SCAN+rVV10, 5.67 (9.1%) in optB88-vdW and 4.88 (7.8%) in RPBE. So rev-vdW-DF2 missed our pass mark (the same).", "Against 15 barriers of small molecules on Ru, Rh, Ir and NiAl, derived from measurements (three are those of functionals that match molecular beams, one of them RPBE), the mean absolute error was 0.41 eV (46% of the mean size) in rev-vdW-DF2, 0.50 (55%) in r²SCAN+rVV10, 0.35 (39%) in optB88-vdW and 0.16 (18%) in RPBE. On average rev-vdW-DF2 put the 7 from the gas 0.56 eV (77%) too low, the 5 splittings on the surface 0.29 eV (31%) too low and the 3 recombinations 0.28 eV (22%) too high. In rev-vdW-DF2, 29 differences between them of over 0.2 eV (0.87 on average) were 58% off, and 86% had the right sign. So rev-vdW-DF2 missed our pass mark (0.2 eV and 25%, with differences under 50% off and 85% right in sign). RPBE met it. Trends between faces are barely tested. No measured case had a halogen, a precursor or a large ligand, or was on Mo or a silicide.", "Against 9 binding energies of H, O and small molecules on Ru, Rh and Ir, derived from measurements, the mean absolute error was 0.33 eV (29% of the mean size) in rev-vdW-DF2, 0.49 (43%) in r²SCAN+rVV10, 0.33 (29%) in optB88-vdW and 0.29 (25%) in RPBE. In rev-vdW-DF2, all of them were too strong. RPBE's error is mostly that of NH₃ and two alkanes, which it binds too weakly or not at all. In rev-vdW-DF2, 7 differences between them of over 0.2 eV (0.61 on average) were 25% off, and 100% had the right sign. So rev-vdW-DF2 missed our pass mark (0.2 eV and 25%, with differences under 50% off and 85% right in sign). Trends between faces are barely tested. No measured case had a halogen, a precursor or a large ligand, or was on Mo or a compound."], "this_network": {"fragments": 112, "steps": {"with a saddle": 203, "left out for want of a value": 1}, "layers": 17, "left_out": ["Ni(iPr-dad)2* + O* → Ni(iPr-dad)* + CH3CH(CH3)NCH(O)CHNCH(CH3)CH3*"]}, "how_steps_are_given": "Each functional's list is the reaction energy and the barrier (electronic, in eV), and log10 of the rate constant per second at 200, 300 and 400 °C. All are for the bare face, and count from reactants that lie apart, so crowding changes them. A rate is the constant times each reactant's coverage, and a landing's is for one site at its dose's pressure. The bonds and the prefactor are rev-vdW-DF2's, and the prefactor goes with the electronic barrier at 300 °C. The lists of fastest steps rank only scissions, chosen transfers and desorption, and not additions or most other reverse steps, which may be faster.", "cycle": {"simulation": "rev-vdW-DF2's at 325 °C", "outcome": "self-limited growth", "its last cycle's balance for each Ni atom, to two figures, without traces but with side reactions, which an endless supply of gas can make huge": "Ni(iPr-dad)2(g) + 90 CH3OH(g) + 17 O2(g) → Ni(s) + 0.16 CH3CN(g) + 19 CO2(g) + 2.4 HCHO(g) + 3.8 HCN(g) + 81 CO(g) + 190 H2(g) + 3.6 H2O(g)", "route": "One closed route along that cycle's net flows, for one unit of Ni. Others run beside it, so its net reaction needn't be the balance.", "net": {"reaction": "Ni(iPr-dad)2(g) + 1/2 CH3OH(g) + 12 O2(g) → Ni(s) + 12 CO2(g) + 4 HCN(g) + 1/2 CO(g) + 15 H2(g)", "electronic energy, and free energy at 200, 300 and 400 °C with each gas at 1 bar, in eV": {"rev-vdW-DF2": [-36.53, -50.71, -53.05, -55.42], "r²SCAN+rVV10": [-34.36, -48.55, -50.89, -53.26], "optB88-vdW": [-37.06, -51.24, -53.58, -55.95], "RPBE": [-38.41, -52.6, -54.94, -57.31]}, "agreement": "The functionals agree on the sign at 300 °C, where they differ by up to 4.05 eV, or 8% of its mean size.", "by_other_methods": {"about": "Enthalpy at 298 K, partly from measurement. The gases and the solid's free atoms are in each method, in Gaussians, with rev-vdW-DF2's vibrations. The atoms condense by their elements' measured enthalpies of sublimation (CRC Handbook, 2000), and a compound forms from its elements in rev-vdW-DF2. It has no spin–orbit coupling, whose lowering of a heavy atom would put deposition further downhill. No rate or simulation uses it. Against the tabulated enthalpies of 12 reductions of gaseous halides and oxides by H₂, the mean absolute error was 0.46 eV (20% of the mean size) in ωB97M-V, 0.55 (23%) in ωB97M(2) and 0.35 (15%) in CCSD(T). So ωB97M-V missed our pass mark (0.5 eV and 15%). On the 26 reactions by which the slabs' methods were checked, the mean absolute error was 0.72 eV (21% of the mean size) in ωB97M-V, 0.85 (25%) in ωB97M(2) and 0.32 (9.4%) in CCSD(T). On the 3 that burn ligands, the mean absolute error was 1.68 eV (2.7% of the mean size) in ωB97M-V, 1.68 (2.7%) in ωB97M(2) and 0.32 (2.1%) in CCSD(T) (on the 1 that gave a value). No scored case had Rh or Ir. The double hybrid ωB97M(2) can break down on Ni and Co complexes: it gives 4.0 eV for Ni(CO)4 → Ni + 4 CO, over twice CCSD(T)'s 1.9. No scored case had Co.", "enthalpy_at_25_°C_eV": {"ωB97M-V": -41.4, "ωB97M(2)": -41.77}}}, "doses": [{"dose": "Ni(iPr-dad)2", "sum": "Ni(iPr-dad)2(g) → Ni(s) + 2 CCHNCC* + 2 HCN(g) + 14 H2(g) + 3 C2*", "steps": [{"step": "Ni(iPr-dad)2(g) → Ni(iPr-dad)2*", "rev-vdW-DF2": [-2.99, 0.0, 3.6, 3.6, 3.6], "r²SCAN+rVV10": [-3.67, 0.0, 3.6, 3.6, 3.6], "optB88-vdW": [-3.04, 0.0, 3.6, 3.6, 3.6], "RPBE": [1.14, 1.14, -17.4, -15.3, -13.7]}, {"step": "Ni(iPr-dad)2* → Ni(CH3CH(CH3)NCHCHNC(CH3)CH3)(iPr-dad)* + H*", "rev-vdW-DF2": [-0.85, 0.75, 7.4, 8.5, 9.3], "r²SCAN+rVV10": [-0.99, 0.53, 9.7, 10.5, 11.0], "optB88-vdW": [-0.72, 0.81, 6.8, 8.0, 8.9], "RPBE": [-0.58, 0.92, 5.6, 7.1, 8.1], "bonds_at_the_saddle": "C–H 1.44 Å", "log10_prefactor": 15.1}, {"step": "Ni(CH3CH(CH3)NCHCHNC(CH3)CH3)(iPr-dad)* → Ni(iPr-dad)* + CH3CH(CH3)NCHCHNC(CH3)CH3*", "rev-vdW-DF2": [-0.05, 1.17, 0.6, 2.8, 4.3], "r²SCAN+rVV10": [0.11, 1.28, -0.6, 1.8, 3.5], "optB88-vdW": [-0.07, 1.09, 1.4, 3.4, 4.9], "RPBE": [-0.7, 1.0, 2.4, 4.3, 5.6], "bonds_at_the_saddle": "Ni–N 2.72 Å", "log10_prefactor": 13.0}, {"step": "Ni(iPr-dad)* → Ni(CH3CH(CH3)NCHCHNC(CH3)CH3)* + H*", "rev-vdW-DF2": [-0.03, 0.56, 8.7, 9.5, 10.0], "r²SCAN+rVV10": [-0.18, 0.53, 9.0, 9.7, 10.3], "optB88-vdW": [0.06, 0.64, 7.8, 8.8, 9.4], "RPBE": [0.08, 0.83, 5.9, 7.1, 8.0], "bonds_at_the_saddle": "C–H 1.60 Å", "log10_prefactor": 14.4}, {"step": "Ni(CH3CH(CH3)NCHCHNC(CH3)CH3)* → Ni* + CH3CH(CH3)NCHCHNC(CH3)CH3*", "note": "Its top is the highest of several saddles.", "rev-vdW-DF2": [0.25, 0.75, 3.7, 5.1, 6.0], "r²SCAN+rVV10": [0.34, 0.92, 1.9, 3.6, 4.7], "optB88-vdW": [0.26, 0.77, 3.5, 4.9, 5.8], "RPBE": [0.25, 1.11, -0.1, 1.9, 3.3], "bonds_at_the_saddle": "Ni–N 2.78 Å", "log10_prefactor": 11.6}, {"step": "CH3CH(CH3)NCHCHNC(CH3)CH3* → CH3CH(CH3)NCHCNC(CH3)CH3* + H*", "times": "2", "rev-vdW-DF2": [-0.22, 0.41, 10.3, 10.8, 11.2], "r²SCAN+rVV10": [-0.22, 0.44, 9.9, 10.6, 11.0], "optB88-vdW": [-0.17, 0.49, 9.4, 10.1, 10.6], "RPBE": [-0.21, 0.43, 10.0, 10.6, 11.0], "bonds_at_the_saddle": "C–H 1.64 Å", "log10_prefactor": 14.4}, {"step": "CH3CH(CH3)NCHCNC(CH3)CH3* → CH3CH(CH3)NCHCNC(CH2)CH3* + H*", "times": "2", "rev-vdW-DF2": [0.05, 0.81, 5.0, 6.2, 7.1], "r²SCAN+rVV10": [0.0, 0.81, 5.0, 6.2, 7.0], "optB88-vdW": [0.2, 0.92, 3.8, 5.2, 6.2], "RPBE": [0.59, 1.24, 0.4, 2.4, 3.9], "bonds_at_the_saddle": "C–H 1.42 Å", "log10_prefactor": 13.3}, {"step": "CH3CH(CH3)NCHCNC(CH2)CH3* → CH3CH(CH3)NCHCNC(CH2)CH2* + H*", "times": "2", "rev-vdW-DF2": [-0.13, 0.54, 8.2, 9.0, 9.5], "r²SCAN+rVV10": [-0.1, 0.6, 7.6, 8.5, 9.1], "optB88-vdW": [-0.12, 0.58, 7.8, 8.6, 9.3], "RPBE": [0.02, 0.66, 6.9, 7.9, 8.7], "bonds_at_the_saddle": "C–H 1.44 Å", "log10_prefactor": 13.7}, {"step": "CH3CH(CH3)NCHCNC(CH2)CH2* → CH3CH(CH2)NCHCNC(CH2)CH2* + H*", "times": "2", "rev-vdW-DF2": [0.15, 0.79, 5.8, 6.9, 7.8], "r²SCAN+rVV10": [0.02, 0.78, 5.9, 7.1, 7.9], "optB88-vdW": [0.26, 0.89, 4.7, 6.1, 7.1], "RPBE": [0.53, 1.08, 2.7, 4.4, 5.6], "bonds_at_the_saddle": "C–H 1.59 Å", "log10_prefactor": 13.9}, {"step": "CH3CH(CH2)NCHCNC(CH2)CH2* → CH3CH(CH)NCHCNC(CH2)CH2* + H*", "times": "2", "rev-vdW-DF2": [-0.18, 0.42, 9.9, 10.5, 11.0], "r²SCAN+rVV10": [-0.12, 0.44, 9.8, 10.4, 10.9], "optB88-vdW": [-0.11, 0.5, 9.1, 9.8, 10.4], "RPBE": [-0.08, 0.5, 9.1, 9.8, 10.4], "bonds_at_the_saddle": "C–H 1.68 Å", "log10_prefactor": 14.3}, {"step": "CH3CH(CH)NCHCNC(CH2)CH2* → CH3CH(C)NCHCNC(CH2)CH2* + H*", "times": "2", "rev-vdW-DF2": [-0.14, 0.58, 8.1, 9.0, 9.6], "r²SCAN+rVV10": [0.04, 0.78, 6.0, 7.2, 8.1], "optB88-vdW": [-0.13, 0.63, 7.6, 8.6, 9.2], "RPBE": [-0.16, 0.59, 8.1, 9.0, 9.6], "bonds_at_the_saddle": "C–H 1.49 Å", "log10_prefactor": 14.1}, {"step": "CH3CH(C)NCHCNC(CH2)CH2* → CH3CH(C)NCHCNC(CH)CH2* + H*", "times": "2", "rev-vdW-DF2": [0.43, 1.08, 3.6, 5.4, 6.6], "r²SCAN+rVV10": [0.51, 1.2, 2.4, 4.3, 5.7], "optB88-vdW": [0.57, 1.23, 2.0, 4.0, 5.5], "RPBE": [0.61, 1.3, 1.3, 3.5, 5.0], "bonds_at_the_saddle": "C–H 1.83 Å", "log10_prefactor": 14.9}, {"step": "CH3CH(C)NCHCNC(CH)CH2* → CH3CH(C)NCHCNCCH2* + CH*", "times": "2", "rev-vdW-DF2": [0.21, 0.43, 8.5, 9.3, 9.8], "r²SCAN+rVV10": [0.34, 0.48, 8.0, 8.9, 9.5], "optB88-vdW": [0.14, 0.44, 8.4, 9.2, 9.8], "RPBE": [0.12, 0.43, 8.5, 9.3, 9.8], "bonds_at_the_saddle": "C–C 1.93 Å", "log10_prefactor": 13.1}, {"step": "CH3CH(C)NCHCNCCH2* → CH3CH(C)NCHCNCCH* + H*", "times": "2", "rev-vdW-DF2": [-0.12, 0.64, 7.6, 8.6, 9.3], "r²SCAN+rVV10": [-0.1, 0.65, 7.5, 8.6, 9.3], "optB88-vdW": [-0.12, 0.66, 7.3, 8.4, 9.2], "RPBE": [-0.18, 0.57, 8.3, 9.2, 9.9], "bonds_at_the_saddle": "C–H 1.65 Å", "log10_prefactor": 14.3}, {"step": "CH3CH(C)NCHCNCCH* → CH3CH(C)NCHCNC* + CH*", "times": "2", "rev-vdW-DF2": [-0.23, 0.86, 3.8, 5.3, 6.4], "r²SCAN+rVV10": [-0.18, 0.9, 3.4, 5.0, 6.1], "optB88-vdW": [-0.17, 0.87, 3.7, 5.2, 6.3], "RPBE": [-0.11, 0.86, 3.8, 5.3, 6.4], "bonds_at_the_saddle": "C–C 2.08 Å", "log10_prefactor": 12.9}, {"step": "CH3CH(C)NCHCNC* → CH3CH(C)NCHC* + CN*", "times": "2", "rev-vdW-DF2": [-0.28, 0.64, 6.8, 8.0, 8.8], "r²SCAN+rVV10": [-0.4, 0.6, 7.3, 8.4, 9.1], "optB88-vdW": [-0.3, 0.61, 7.1, 8.2, 9.0], "RPBE": [-0.54, 0.57, 7.6, 8.6, 9.3], "bonds_at_the_saddle": "N–C 1.89 Å", "log10_prefactor": 13.6}, {"step": "CH3CH(C)NCHC* → CH3C(C)NCHC* + H*", "times": "2", "rev-vdW-DF2": [-0.48, 0.55, 8.9, 9.7, 10.3], "r²SCAN+rVV10": [-0.54, 0.48, 9.6, 10.2, 10.7], "optB88-vdW": [-0.44, 0.62, 8.2, 9.1, 9.7], "RPBE": [-0.44, 0.72, 7.1, 8.2, 8.9], "bonds_at_the_saddle": "C–H 1.52 Å", "log10_prefactor": 14.5}, {"step": "CH3C(C)NCHC* → CH2C(C)NCHC* + H*", "times": "2", "rev-vdW-DF2": [0.56, 1.25, 0.3, 2.3, 3.8], "r²SCAN+rVV10": [0.56, 1.39, -1.2, 1.1, 2.7], "optB88-vdW": [0.71, 1.37, -1.0, 1.3, 2.9], "RPBE": [1.1, 1.68, -4.4, -1.5, 0.5], "bonds_at_the_saddle": "C–H 1.56 Å", "log10_prefactor": 13.3}, {"step": "CH2C(C)NCHC* → CHC(C)NCHC* + H*", "times": "2", "rev-vdW-DF2": [0.08, 0.65, 7.5, 8.5, 9.3], "r²SCAN+rVV10": [0.18, 0.73, 6.7, 7.9, 8.7], "optB88-vdW": [0.12, 0.7, 7.0, 8.1, 8.9], "RPBE": [0.17, 0.75, 6.5, 7.7, 8.6], "bonds_at_the_saddle": "C–H 1.78 Å", "log10_prefactor": 14.3}, {"step": "CHC(C)NCHC* → CCHNCC* + CH*", "times": "2", "rev-vdW-DF2": [-0.17, 0.68, 6.4, 7.6, 8.5], "r²SCAN+rVV10": [-0.18, 0.71, 6.0, 7.3, 8.2], "optB88-vdW": [-0.21, 0.69, 6.3, 7.5, 8.4], "RPBE": [-0.27, 0.69, 6.3, 7.5, 8.4], "bonds_at_the_saddle": "C–C 1.94 Å", "log10_prefactor": 13.6}, {"step": "2 CH* → C2H2*", "times": "3", "rev-vdW-DF2": [-0.32, 0.75, 5.0, 6.5, 7.4], "r²SCAN+rVV10": [-0.52, 0.66, 6.0, 7.3, 8.1], "optB88-vdW": [-0.28, 0.78, 4.6, 6.1, 7.2], "RPBE": [-0.31, 0.78, 4.7, 6.2, 7.2], "bonds_at_the_saddle": "C–C 1.90 Å", "log10_prefactor": 13.0}, {"step": "C2H2* → CHC* + H*", "times": "3", "rev-vdW-DF2": [0.31, 1.13, 2.9, 4.8, 6.1], "r²SCAN+rVV10": [0.29, 1.13, 2.9, 4.8, 6.2], "optB88-vdW": [0.34, 1.17, 2.4, 4.4, 5.8], "RPBE": [0.39, 1.24, 1.7, 3.9, 5.3], "bonds_at_the_saddle": "C–H 1.77 Å", "log10_prefactor": 14.7}, {"step": "CHC* → C2* + H*", "times": "3", "rev-vdW-DF2": [0.51, 1.3, 1.0, 3.1, 4.7], "r²SCAN+rVV10": [0.42, 1.28, 1.2, 3.3, 4.8], "optB88-vdW": [0.53, 1.35, 0.4, 2.6, 4.2], "RPBE": [0.57, 1.35, 0.4, 2.7, 4.3], "bonds_at_the_saddle": "C–H 1.46 Å", "log10_prefactor": 14.5}, {"step": "CN* + H* → HCN*", "times": "2", "rev-vdW-DF2": [-0.07, 1.0, 3.3, 5.2, 6.5], "r²SCAN+rVV10": [0.06, 1.1, 2.3, 4.3, 5.7], "optB88-vdW": [-0.07, 1.02, 3.1, 5.0, 6.3], "RPBE": [-0.09, 1.0, 3.3, 5.2, 6.5], "bonds_at_the_saddle": "C–H 1.66 Å", "log10_prefactor": 13.9}, {"step": "HCN* → HCN(g)", "times": "2", "rev-vdW-DF2": [1.7, 1.7, -0.9, 2.2, 4.3], "r²SCAN+rVV10": [1.92, 1.92, -3.2, 0.3, 2.7], "optB88-vdW": [1.55, 1.55, 0.7, 3.5, 5.4], "RPBE": [0.83, 0.83, 8.3, 9.8, 10.8], "log10_prefactor": 17.1}, {"step": "2 H* → H2*, with no saddle by assumption", "times": "14", "note": "Many starts of H2* fell apart as they relaxed on the learned potential PET-MAD, so the simulation lets it split and rejoin with no saddle, beside any path that has one. DFT didn't test that.", "reaction_energy_eV": {"rev-vdW-DF2": 0.82, "r²SCAN+rVV10": 0.85, "optB88-vdW": 0.79, "RPBE": 0.76}}, {"step": "H2* → H2(g)", "times": "14", "rev-vdW-DF2": [0.26, 0.26, 11.8, 12.2, 12.4], "r²SCAN+rVV10": [0.35, 0.35, 10.9, 11.4, 11.7], "optB88-vdW": [0.2, 0.2, 12.5, 12.7, 12.9], "RPBE": [0.0, 0.0, 13.0, 13.1, 13.1], "log10_prefactor": 14.4}, {"step": "Ni* → Ni(s)", "reaction_energy_eV": {"rev-vdW-DF2": -1.17, "r²SCAN+rVV10": -1.26, "optB88-vdW": -1.11, "RPBE": -1.05}}]}, {"dose": "O2", "sum": "2 CCHNCC* + 12 O2(g) + 3 C2* → 12 CO2(g) + H2(g) + 2 CN*", "steps": [{"step": "CCHNCC* → CCHNC* + C*", "times": "2", "rev-vdW-DF2": [0.31, 1.31, -0.9, 1.5, 3.2], "r²SCAN+rVV10": [0.44, 1.37, -1.5, 1.0, 2.7], "optB88-vdW": [0.34, 1.37, -1.6, 0.9, 2.7], "RPBE": [0.43, 1.43, -2.2, 0.4, 2.3], "bonds_at_the_saddle": "C–C 1.98 Å", "log10_prefactor": 13.0}, {"step": "CCHNC* → CHC* + CN*", "times": "2", "rev-vdW-DF2": [-0.03, 1.13, 2.2, 4.2, 5.7], "r²SCAN+rVV10": [-0.44, 0.94, 4.2, 5.9, 7.1], "optB88-vdW": [0.02, 1.1, 2.6, 4.5, 5.9], "RPBE": [0.2, 1.25, 0.9, 3.2, 4.8], "bonds_at_the_saddle": "C–N 2.03 Å", "log10_prefactor": 14.2}, {"step": "O2(g) → O2*", "times": "12", "rev-vdW-DF2": [-1.67, 0.0, 5.2, 5.1, 5.1], "r²SCAN+rVV10": [-1.82, 0.0, 5.2, 5.1, 5.1], "optB88-vdW": [-1.73, 0.0, 5.2, 5.1, 5.1], "RPBE": [-0.91, 0.0, 5.2, 5.1, 5.1]}, {"step": "O2* → 2 O*, with no saddle by assumption", "times": "12", "note": "Many starts of O2* fell apart as they relaxed on the learned potential PET-MAD, so the simulation lets it split and rejoin with no saddle, beside any path that has one. DFT didn't test that.", "reaction_energy_eV": {"rev-vdW-DF2": -3.28, "r²SCAN+rVV10": -3.46, "optB88-vdW": -3.27, "RPBE": -3.09}}, {"step": "CHC* + O* → CHCO*", "times": "2", "rev-vdW-DF2": [0.09, 1.81, -5.9, -2.6, -0.2], "r²SCAN+rVV10": [0.19, 1.97, -7.6, -4.0, -1.4], "optB88-vdW": [0.12, 1.82, -6.0, -2.7, -0.3], "RPBE": [-0.1, 1.78, -5.6, -2.3, 0.0], "bonds_at_the_saddle": "C–O 1.85 Å", "log10_prefactor": 13.3}, {"step": "CHCO* → CO* + CH*", "times": "2", "rev-vdW-DF2": [-0.83, 0.31, 10.2, 10.8, 11.2], "r²SCAN+rVV10": [-0.58, 0.49, 8.3, 9.2, 9.8], "optB88-vdW": [-0.88, 0.3, 10.3, 10.9, 11.2], "RPBE": [-0.91, 0.24, 10.9, 11.4, 11.7], "bonds_at_the_saddle": "C–C 1.80 Å", "log10_prefactor": 13.5}, {"step": "C2* + O* → CCO*", "times": "3", "rev-vdW-DF2": [-0.54, 1.76, -5.3, -2.1, 0.2], "r²SCAN+rVV10": [-0.28, 1.91, -7.0, -3.5, -1.0], "optB88-vdW": [-0.6, 1.76, -5.4, -2.1, 0.2], "RPBE": [-1.0, 1.76, -5.4, -2.1, 0.2], "bonds_at_the_saddle": "C–O 1.77 Å", "log10_prefactor": 13.4}, {"step": "CCO* → CO* + C*", "times": "3", "rev-vdW-DF2": [-0.28, 0.92, 3.3, 4.9, 6.0], "r²SCAN+rVV10": [-0.11, 1.04, 2.0, 3.9, 5.1], "optB88-vdW": [-0.22, 0.98, 2.6, 4.3, 5.5], "RPBE": [0.0, 1.12, 1.1, 3.1, 4.5], "bonds_at_the_saddle": "C–C 1.82 Å", "log10_prefactor": 13.0}, {"step": "CH* + O* → HCO*", "times": "2", "rev-vdW-DF2": [0.52, 1.46, -2.2, 0.5, 2.4], "r²SCAN+rVV10": [0.6, 1.5, -2.7, 0.2, 2.1], "optB88-vdW": [0.49, 1.47, -2.3, 0.4, 2.4], "RPBE": [0.38, 1.47, -2.3, 0.5, 2.4], "bonds_at_the_saddle": "C–O 1.78 Å", "log10_prefactor": 13.4}, {"step": "HCO* → CO* + H*", "times": "2", "rev-vdW-DF2": [-1.26, 0.21, 11.3, 11.7, 11.9], "r²SCAN+rVV10": [-1.22, 0.16, 11.8, 12.1, 12.2], "optB88-vdW": [-1.21, 0.25, 10.9, 11.3, 11.6], "RPBE": [-1.31, 0.22, 11.2, 11.6, 11.8], "bonds_at_the_saddle": "C–H 1.17 Å", "log10_prefactor": 13.5}, {"step": "C* + O* → CO*", "times": "5", "rev-vdW-DF2": [-1.17, 1.65, -4.0, -1.0, 1.2], "r²SCAN+rVV10": [-1.05, 1.74, -5.0, -1.8, 0.5], "optB88-vdW": [-1.19, 1.65, -4.0, -1.0, 1.2], "RPBE": [-1.51, 1.6, -3.4, -0.5, 1.6], "bonds_at_the_saddle": "C–O 1.83 Å", "log10_prefactor": 13.6}, {"step": "CO* + O* → CO2*", "times": "12", "rev-vdW-DF2": [1.13, 1.62, -3.8, -0.8, 1.4], "r²SCAN+rVV10": [1.22, 1.52, -2.7, 0.1, 2.1], "optB88-vdW": [1.07, 1.62, -3.7, -0.7, 1.4], "RPBE": [0.49, 1.59, -3.4, -0.5, 1.6], "bonds_at_the_saddle": "O–C 1.59 Å", "log10_prefactor": 13.5}, {"step": "CO2* → CO2(g)", "times": "12", "rev-vdW-DF2": [0.15, 0.15, 12.5, 12.6, 12.7], "r²SCAN+rVV10": [0.22, 0.22, 11.8, 12.0, 12.2], "optB88-vdW": [0.21, 0.21, 11.9, 12.1, 12.3], "RPBE": [-0.08, 0.0, 13.0, 13.1, 13.1], "log10_prefactor": 14.0}, {"step": "2 H* → H2*, with no saddle by assumption", "values": "as above"}, {"step": "H2* → H2(g)", "values": "as above"}]}, {"dose": "CH3OH", "sum": "1/2 CH3OH(g) + 2 CN* → 2 HCN(g) + 1/2 CO(g)", "steps": [{"step": "CH3OH(g) → CH3OH*", "times": "1/2", "rev-vdW-DF2": [-0.58, 0.0, 5.2, 5.1, 5.1], "r²SCAN+rVV10": [-0.75, 0.0, 5.2, 5.1, 5.1], "optB88-vdW": [-0.63, 0.0, 5.2, 5.1, 5.1], "RPBE": [0.0, 0.0, 1.6, 1.8, 2.0]}, {"step": "CH3OH* → CH3O* + H*", "times": "1/2", "rev-vdW-DF2": [-0.59, 0.9, 5.5, 6.9, 7.8], "r²SCAN+rVV10": [-0.82, 0.88, 5.8, 7.1, 8.0], "optB88-vdW": [-0.56, 0.95, 5.0, 6.4, 7.4], "RPBE": [-0.31, 1.06, 3.8, 5.4, 6.6], "bonds_at_the_saddle": "O–H 1.31 Å", "log10_prefactor": 14.8}, {"step": "CH3O* → HCHO* + H*", "times": "1/2", "rev-vdW-DF2": [0.24, 0.88, 5.1, 6.4, 7.4], "r²SCAN+rVV10": [0.39, 1.0, 3.9, 5.5, 6.6], "optB88-vdW": [0.31, 0.97, 4.1, 5.7, 6.8], "RPBE": [0.39, 1.0, 3.8, 5.4, 6.5], "bonds_at_the_saddle": "C–H 1.52 Å", "log10_prefactor": 14.2}, {"step": "HCHO* → HCO* + H*", "times": "1/2", "rev-vdW-DF2": [-0.39, 0.33, 11.1, 11.5, 11.8], "r²SCAN+rVV10": [-0.24, 0.41, 10.2, 10.8, 11.2], "optB88-vdW": [-0.32, 0.41, 10.2, 10.8, 11.2], "RPBE": [-0.35, 0.35, 10.9, 11.3, 11.6], "bonds_at_the_saddle": "C–H 1.55 Å", "log10_prefactor": 14.4}, {"step": "HCO* → CO* + H*", "times": "1/2", "values": "as above"}, {"step": "CN* + H* → HCN*", "times": "2", "values": "as above"}, {"step": "HCN* → HCN(g)", "times": "2", "values": "as above"}, {"step": "CO* → CO(g)", "times": "1/2", "rev-vdW-DF2": [2.01, 2.01, -4.7, -1.1, 1.4], "r²SCAN+rVV10": [2.03, 2.03, -4.9, -1.3, 1.2], "optB88-vdW": [1.93, 1.93, -3.9, -0.4, 2.0], "RPBE": [1.48, 1.48, 1.0, 3.6, 5.4], "log10_prefactor": 16.5}]}]}, "competing_reactions": {"fastest_steps_of_each_reactant_and_ligand": {"Ni(iPr-dad)2*": [{"step": "Ni(iPr-dad)2* → Ni(CH3CH(CH3)NCHCHNC(CH3)CH3)(iPr-dad)* + H*", "values": "as above"}, {"step": "Ni(iPr-dad)2* + O* → Ni(CH3CH(CH3)NCHCHNC(CH3)CH3)(iPr-dad)* + OH*", "rev-vdW-DF2": [-0.63, 1.01, 3.6, 5.2, 6.3], "r²SCAN+rVV10": [-0.96, 0.95, 4.2, 5.7, 6.7], "optB88-vdW": [-0.54, 1.06, 3.1, 4.8, 5.9], "RPBE": [-0.4, 1.31, 0.4, 2.6, 4.1], "bonds_at_the_saddle": "C–H 1.53 Å, H–O 1.15 Å", "log10_prefactor": 14.0}, {"step": "Ni(iPr-dad)2* → Ni(iPr-dad)* + iPr-dad*", "note": "Its top is the highest of several saddles.", "rev-vdW-DF2": [-0.73, 1.77, -3.8, -0.5, 1.8], "r²SCAN+rVV10": [-0.8, 1.74, -3.4, -0.2, 2.0], "optB88-vdW": [-0.66, 1.66, -2.6, 0.4, 2.6], "RPBE": [-1.09, 1.22, 2.1, 4.3, 5.9], "bonds_at_the_saddle": "Ni–N 2.81 Å", "log10_prefactor": 15.1}, {"step": "Ni(iPr-dad)2* → Ni(iPr-dad)2(g)", "rev-vdW-DF2": [2.99, 2.99, -9.9, -4.3, -0.5], "r²SCAN+rVV10": [3.67, 3.67, -17.2, -10.4, -5.6], "optB88-vdW": [3.04, 3.04, -10.5, -4.8, -0.8], "RPBE": [-1.14, 0.0, 13.0, 13.1, 13.1], "log10_prefactor": 21.9}], "O2*": [{"step": "O2* → 2 O*", "rev-vdW-DF2": [-3.28, 0.04, 12.4, 12.4, 12.5], "r²SCAN+rVV10": [-3.46, 0.01, 12.7, 12.7, 12.7], "optB88-vdW": [-3.27, 0.04, 12.3, 12.4, 12.4], "RPBE": [-3.09, 0.07, 12.0, 12.1, 12.2], "bonds_at_the_saddle": "O–O 1.51 Å", "log10_prefactor": 12.7}, {"step": "O2* → O2(g)", "rev-vdW-DF2": [1.67, 1.67, -0.8, 2.2, 4.2], "r²SCAN+rVV10": [1.82, 1.82, -2.5, 0.8, 3.1], "optB88-vdW": [1.73, 1.73, -1.4, 1.7, 3.8], "RPBE": [0.91, 0.91, 7.3, 8.9, 10.0], "log10_prefactor": 16.9}], "CH3OH*": [{"step": "CH3OH* → CH3OH(g)", "rev-vdW-DF2": [0.58, 0.58, 10.4, 11.3, 11.9], "r²SCAN+rVV10": [0.75, 0.75, 8.6, 9.8, 10.6], "optB88-vdW": [0.63, 0.63, 9.8, 10.8, 11.5], "RPBE": [0.0, 0.0, 13.0, 13.1, 13.1], "log10_prefactor": 16.4}, {"step": "CH3OH* → CH2OH* + H*", "rev-vdW-DF2": [0.05, 0.81, 5.7, 6.9, 7.7], "r²SCAN+rVV10": [0.02, 0.98, 3.8, 5.4, 6.5], "optB88-vdW": [0.19, 0.91, 4.6, 6.0, 7.0], "RPBE": [0.42, 0.93, 4.5, 5.9, 6.9], "bonds_at_the_saddle": "C–H 1.56 Å", "log10_prefactor": 14.0}, {"step": "CH3OH* → CH3O* + H*", "values": "as above"}], "iPr-dad*": [{"step": "iPr-dad* → 2 CH3CH(CH3)NCH*", "rev-vdW-DF2": [-0.11, 0.45, 8.7, 9.5, 10.1], "r²SCAN+rVV10": [0.08, 0.59, 7.3, 8.3, 9.1], "optB88-vdW": [-0.09, 0.51, 8.2, 9.1, 9.7], "RPBE": [-0.33, 0.44, 8.9, 9.6, 10.2], "bonds_at_the_saddle": "C–C 1.88 Å", "log10_prefactor": 13.5}, {"step": "iPr-dad* → CH3CH(CH3)NCHCHNC(CH3)CH3* + H*", "rev-vdW-DF2": [-0.17, 0.73, 6.7, 7.8, 8.5], "r²SCAN+rVV10": [-0.09, 0.8, 5.9, 7.2, 8.0], "optB88-vdW": [-0.14, 0.82, 5.7, 7.0, 7.8], "RPBE": [-0.19, 0.98, 4.0, 5.6, 6.7], "bonds_at_the_saddle": "C–H 1.54 Å", "log10_prefactor": 14.2}, {"step": "iPr-dad* + O* → CH3CH(CH3)NCHCHNC(CH3)CH3* + OH*", "rev-vdW-DF2": [0.05, 1.03, 3.9, 5.6, 6.8], "r²SCAN+rVV10": [-0.05, 1.01, 4.1, 5.7, 6.9], "optB88-vdW": [0.05, 1.06, 3.6, 5.3, 6.5], "RPBE": [-0.01, 1.06, 3.6, 5.3, 6.5], "bonds_at_the_saddle": "C–H 1.38 Å, H–O 1.22 Å", "log10_prefactor": 14.6}, {"step": "iPr-dad* → iPr-dad(g)", "rev-vdW-DF2": [2.66, 2.66, -8.1, -3.2, 0.2], "r²SCAN+rVV10": [3.2, 3.2, -13.8, -8.0, -3.9], "optB88-vdW": [2.65, 2.65, -7.9, -3.1, 0.3], "RPBE": [0.09, 0.09, 13.0, 13.1, 13.1], "log10_prefactor": 20.2}]}, "the_precursor_alone": {"about": "One dose and purge of the precursor on the clean face at 400 °C, in rev-vdW-DF2's simulation.", "gases_given_off_less_taken_up_per_nm2": {"H2(g)": 15, "HCN(g)": 1.8, "Ni(iPr-dad)2(g)": -1.1}, "left_on_each_nm2": {"CCHNCC*": 2.8, "CHCC*": 1.6, "C2*": 0.31}, "one_of_its_routes": "Ni(iPr-dad)2(g) → Ni(s) + 2 CCHNCC* + 2 HCN(g) + 2 CHCC* + 13 H2(g)", "steps": [{"step": "Ni(iPr-dad)2(g) → Ni(iPr-dad)2*", "values": "as above"}, {"step": "Ni(iPr-dad)2* → Ni(CH3CH(CH3)NCHCHNC(CH3)CH3)(iPr-dad)* + H*", "values": "as above"}, {"step": "Ni(CH3CH(CH3)NCHCHNC(CH3)CH3)(iPr-dad)* → Ni(iPr-dad)* + CH3CH(CH3)NCHCHNC(CH3)CH3*", "values": "as above"}, {"step": "Ni(iPr-dad)* → Ni(CH3CH(CH3)NCHCHNC(CH3)CH3)* + H*", "values": "as above"}, {"step": "Ni(CH3CH(CH3)NCHCHNC(CH3)CH3)* → Ni* + CH3CH(CH3)NCHCHNC(CH3)CH3*", "values": "as above"}, {"step": "CH3CH(CH3)NCHCHNC(CH3)CH3* → CH3CH(CH3)NCHCNC(CH3)CH3* + H*", "times": "2", "values": "as above"}, {"step": "CH3CH(CH3)NCHCNC(CH3)CH3* → CH3CH(CH3)NCHCNC(CH2)CH3* + H*", "times": "2", "values": "as above"}, {"step": "CH3CH(CH3)NCHCNC(CH2)CH3* → CH3CH(CH3)NCHCNC(CH2)CH2* + H*", "times": "2", "values": "as above"}, {"step": "CH3CH(CH3)NCHCNC(CH2)CH2* → CH3CH(CH2)NCHCNC(CH2)CH2* + H*", "times": "2", "values": "as above"}, {"step": "CH3CH(CH2)NCHCNC(CH2)CH2* → CH3CH(CH)NCHCNC(CH2)CH2* + H*", "times": "2", "values": "as above"}, {"step": "CH3CH(CH)NCHCNC(CH2)CH2* → CH3CH(C)NCHCNC(CH2)CH2* + H*", "times": "2", "values": "as above"}, {"step": "CH3CH(C)NCHCNC(CH2)CH2* → CH3CH(C)NCHCNC(CH)CH2* + H*", "times": "2", "values": "as above"}, {"step": "CH3CH(C)NCHCNC(CH)CH2* → CH3CH(C)NCHCNCCH2* + CH*", "times": "2", "values": "as above"}, {"step": "CH3CH(C)NCHCNCCH2* → CH3CH(C)NCHCNCCH* + H*", "times": "2", "values": "as above"}, {"step": "CH3CH(C)NCHCNCCH* → CH3CH(C)NCHCNC* + CH*", "times": "2", "values": "as above"}, {"step": "CH3CH(C)NCHCNC* → CH3CH(C)NCHC* + CN*", "times": "2", "values": "as above"}, {"step": "CH3CH(C)NCHC* → CH3C(C)NCHC* + H*", "times": "2", "values": "as above"}, {"step": "CH3C(C)NCHC* → CH2C(C)NCHC* + H*", "times": "2", "values": "as above"}, {"step": "CH2C(C)NCHC* → CHC(C)NCHC* + H*", "times": "2", "values": "as above"}, {"step": "CHC(C)NCHC* → CCHNCC* + CH*", "times": "2", "values": "as above"}, {"step": "2 CH* → C2H2*", "times": "2", "values": "as above"}, {"step": "C2H2* → CHC* + H*", "times": "2", "values": "as above"}, {"step": "CHC* → C2* + H*", "times": "2", "values": "as above"}, {"step": "CN* + H* → HCN*", "times": "2", "values": "as above"}, {"step": "HCN* → HCN(g)", "times": "2", "values": "as above"}, {"step": "C2* + CH* → CHCC*", "times": "2", "rev-vdW-DF2": [-0.22, 0.92, 3.3, 5.0, 6.2], "r²SCAN+rVV10": [-0.19, 1.01, 2.4, 4.3, 5.6], "optB88-vdW": [-0.23, 0.95, 3.0, 4.8, 6.0], "RPBE": [-0.25, 0.96, 2.9, 4.7, 5.9], "bonds_at_the_saddle": "C–C 1.94 Å", "log10_prefactor": 13.1}, {"step": "2 H* → H2*, with no saddle by assumption", "times": "13", "values": "as above"}, {"step": "H2* → H2(g)", "times": "13", "values": "as above"}, {"step": "Ni* → Ni(s)", "values": "as above"}]}, "by_thermodynamics": {"about": "Each reactant's most favourable overall reaction by itself or with the film, whatever its rate, among the calculated solids and this network's gases, by rev-vdW-DF2's free energy at 300 °C.", "Ni(iPr-dad)2": {"reaction": "Ni(iPr-dad)2(g) → Ni(s) + 8 C(s) + 2 N2(g) + 8 CH4(g)", "electronic energy, and free energy at 200, 300 and 400 °C with each gas at 1 bar, in eV": {"rev-vdW-DF2": [-4.5, -11.27, -12.51, -13.73], "r²SCAN+rVV10": [-4.63, -11.39, -12.64, -13.86], "optB88-vdW": [-4.61, -11.37, -12.62, -13.84], "RPBE": [-6.03, -12.8, -14.04, -15.27]}, "agreement": "The functionals agree on the sign at 300 °C, where they differ by up to 1.53 eV, or 12% of its mean size."}, "O2": {"reaction": "2 Ni(s) + O2(g) → 2 NiO(s)", "electronic energy, and free energy at 200, 300 and 400 °C with each gas at 1 bar, in eV": {"rev-vdW-DF2": [-2.99, -2.14, -1.96, -1.79], "r²SCAN+rVV10": [-5.02, -4.16, -3.99, -3.82], "optB88-vdW": [-3.4, -2.54, -2.37, -2.2], "RPBE": [-2.08, -1.22, -1.05, -0.88]}, "agreement": "The functionals agree on the sign at 300 °C, where they differ by up to 2.94 eV, or 126% of its mean size."}, "CH3OH": {"reaction": "CH3OH(g) → 1/4 CO2(g) + 3/4 CH4(g) + 1/2 H2O(g)", "electronic energy, and free energy at 200, 300 and 400 °C with each gas at 1 bar, in eV": {"rev-vdW-DF2": [-0.68, -0.99, -1.04, -1.09], "r²SCAN+rVV10": [-0.7, -1.01, -1.06, -1.11], "optB88-vdW": [-0.68, -0.99, -1.04, -1.1], "RPBE": [-0.78, -1.09, -1.15, -1.2]}, "agreement": "The functionals agree on the sign at 300 °C, where they differ by up to 0.11 eV, or 10% of its mean size."}}, "decomposition_in_the_gas": {"method": "Single points in Gaussian bases in our DFT code, on PBE0-D3(BJ) structures, for the single steps that a search with the learned potential OrbMol-v2 found likeliest. Saddles have transition-state theory's rates, and bonds that break without one a ceiling, from rejoining at every collision. The rates are for 10 Pa of the vapour in 100 Pa of N2, and are forward ones alone, so less is lost where the products rejoin. Surfaces, chains and routes of several steps aren't counted, and can be far faster. Against 5 measured rates of silanes' and aluminium alkyls' eliminations at high pressure, the rates were off by a mean factor of 18.1 in ωB97M-V, 19.8 in PBE0-D3(BJ) and 86.0 in r²SCAN-D4. As free-energy barriers, in ωB97M-V, 8 differences between them of over 0.2 eV (0.68 on average) were 29% off, and 100% had the right sign. So ωB97M-V missed our pass mark (tenfold, with differences under 50% off and 85% right in sign). No transition metal's rate was checked, nor the slowing at low pressure. These rates aren't in the simulation.", "Ni(iPr-dad)2": {"fastest_at_400_°C": "Ni(iPr-dad)2 → Ni(iPr-dad) + iPr-dad", "doubts": ["Some of these results are doubtful; see the notes after them."], "log10 of a ceiling on the calculated channels' forward rate per second at 200, 300 and 400 °C": {"ωB97M-V": [-4.8, -0.2, 3.0], "PBE0-D3(BJ)": [-4.6, -0.4, 2.6], "r²SCAN-D4": [-3.1, 0.8, 3.5], "ωB97M(2)": [-3.0, 1.3, 4.3]}, "notes_on_the_results": {"doubts": ["The fastest channel, Ni(iPr-dad)2 → Ni(iPr-dad) + iPr-dad, needs a change of spin, so its real rate may be lower by many powers of ten."]}}, "O2": {"fastest_at_400_°C": "O2 → 2 O", "log10 of a ceiling on the calculated channels' forward rate per second at 200, 300 and 400 °C": {"ωB97M-V": [-48.3, -38.7, -32.0], "PBE0-D3(BJ)": [-49.1, -39.4, -32.5], "r²SCAN-D4": [-51.4, -41.2, -34.1], "ωB97M(2)": [-47.9, -38.4, -31.7], "CCSD(T)": [-45.8, -36.6, -30.2]}}, "CH3OH": {"fastest_at_400_°C": "CH3OH → CH3 + OH", "log10 of a ceiling on the calculated channels' forward rate per second at 200, 300 and 400 °C": {"ωB97M-V": [-27.2, -20.1, -15.0], "PBE0-D3(BJ)": [-26.3, -19.3, -14.4], "r²SCAN-D4": [-24.5, -17.9, -13.2], "ωB97M(2)": [-27.5, -20.3, -15.2], "CCSD(T)": [-26.8, -19.7, -14.8]}}}}, "simulated_growth": {"about": "Simulated every 25 °C. Growth is the metal's atoms a nm² in the last cycle, and counts from 0.15. It's unlimited, as in chemical vapour deposition, if it's over 30 or if a dose of the precursor by itself still deposits over a quarter as much after 200 to 1,900 s of it, on the shared steps, which lack any traps or routes that this cycle's add. That deposit may then still be changing, by tenfold or more. What one reactant deposits otherwise is named at about that share, and etching is a net loss of the metal. Such rates assume an endless supply of gas. Self-limited growth needn't be saturated, since the cycle may clear the residues that stop a reactant by itself. A window is where growth is self-limited, the metal's share of the deposit is within 9 at.% of the film's, the precursor doesn't go on depositing with its residues, and no foreign solid is named. One is named only if it's favoured at the end of every dose (in unlimited growth, of the precursor's), among the elements and the incomplete set of compounds, nearly all binary, that were calculated. The face also has to hold over one atom a nm² of each of its foreign elements, even if only in whole ligands, so a solid may be favoured within a window too. Of several, the one that gains most for each of its atoms is named, though another may be more stable. All four functionals put every checked deposition from a halide, a carbonyl or RuO4 too far uphill, by about half of its enthalpy's mean size, so a lack of growth, or etching, may be false even where they agree.", "doubt": "With no Hubbard U, rev-vdW-DF2 forms NiO from its elements with a static energy of -1.50 eV, 40% less in size than r²SCAN+rVV10's -2.51, so it may miss an oxide. The precursor's carbon has no sink in the model's main runs, so any that stays shuts the face, and limits the growth by assumption. A lack of deposition by the precursor alone, or a window's upper end, is therefore no sign that it's stable. In the other limit, if its carbon can also become graphite with no barrier, which may be too easy, the precursor alone first goes on depositing at 200 °C in rev-vdW-DF2. Only bare C atoms and chains become graphite, so any other fragments can jam the face, and delay that by over 100 K. NiO leaves as fast as its vapour pressure in the model allows at 550 to 650 °C in RPBE. That rate is an upper bound, and the pressure can be several powers of ten off, so any etching, onset or end of growth there is unsure. Near or below the simulated amounts of O*, DFT's layers rebuild the face or react, so their saturation is unsure, and a real face may go on reacting. Whether rev-vdW-DF2 has a window rests on which adsorbates are assumed to crowd each other.", "rev-vdW-DF2": {"outcomes": {"50 to 75 °C": "no growth of Ni, with solid NiO favoured", "100 to 175 °C": "no growth of Ni, with solid C favoured", "200 °C": "self-limited growth, with solid C favoured", "225 to 650 °C": "self-limited growth"}, "°C": [100, 150, 200, 250, 300, 350, 400], "Ni in a cycle": [0, 0, 0.68, 0.97, 1.1, 1.1, 0.93], "Ni from the precursor alone, with no sink for its carbon": [0.0089, 0, 0, 0, 0, 0, 0], "Ni from the precursor alone, if its residues can form solids, and its carbon graphite, with no barrier": [0.0089, 0, 0.21, 1.9, 13, 130, 950], "C left in broken ligands by its first dose": [8.4, 13, 18, 17, 17, 17, 16], "at_175_°C_where_the_cycles_give_no_growth": {"left_on_each_nm2": {"O*": 9.5, "NiO(iPr-dad)*": 1.4, "CCHNC*": 0.28, "CCHNCC*": 0.25}, "most_limiting_step": "None was confirmed. Making CCHNCC* → CCHNC* + C* ten times faster both ways raises the growth a few cycles later from 1.1e-06 to 8.5e-05, the most of 56 tried that pile up no residue, but that gain fades. Over the last 20 of 200 more cycles the mean growth is 9.5e-09 with that haste, and 1.4e-08 without. No other step was followed so long."}}, "r²SCAN+rVV10": {"outcomes": {"50 to 150 °C": "no growth of Ni, with solid NiO favoured", "175 °C": "no growth of Ni, with solid C favoured", "200 to 250 °C": "self-limited growth, with solid C favoured", "275 to 525 °C": "self-limited growth", "550 to 650 °C": "no growth of Ni"}, "°C": [100, 150, 200, 250, 300, 350, 400], "Ni in a cycle": [0, 0, 0.34, 1.2, 1.3, 1.1, 0.45], "Ni from the precursor alone, with no sink for its carbon": [0, 0.013, 0, 0, 0, 0, 0], "Ni from the precursor alone, if its residues can form solids, and its carbon graphite, with no barrier": [0, 0.02, 0.08, 1.8, 4.5, 33, 230], "C left in broken ligands by its first dose": [8.3, 8.6, 14, 18, 18, 17, 16], "at_175_°C_where_the_cycles_give_no_growth": {"left_on_each_nm2": {"O*": 4.7, "CCHNCC*": 2.0, "CO*": 2.0, "CN*": 1.3}, "most_limiting_step": "CCHNCC* → CCHNC* + C*, in the dose and purge of O2. Its barrier on the bare face is 1.37 eV. Made ten times faster both ways, it raises the growth a few cycles later from 0.091 to 0.18, the most of 67 tried that pile up no residue. Over the last 20 of 200 more cycles the mean growth is 0.15 with that haste, and 0.091 without."}}, "optB88-vdW": {"outcomes": {"50 to 125 °C": "no growth of Ni, with solid NiO favoured", "150 to 175 °C": "no growth of Ni, with solid C favoured", "200 to 250 °C": "self-limited growth, with solid C favoured", "275 to 650 °C": "self-limited growth"}, "°C": [100, 150, 200, 250, 300, 350, 400], "Ni in a cycle": [0, 0, 0.41, 1.1, 1.1, 1.0, 0.9], "Ni from the precursor alone, with no sink for its carbon": [0, 0, 0, 0, 0, 0, 0], "Ni from the precursor alone, if its residues can form solids, and its carbon graphite, with no barrier": [0, 0, 0.044, 1.1, 4.4, 41, 320], "C left in broken ligands by its first dose": [9.2, 18, 18, 18, 18, 17, 17], "at_175_°C_where_the_cycles_give_no_growth": {"left_on_each_nm2": {"O*": 9.5, "CCHNCC*": 1.5, "NiO(iPr-dad)*": 0.94, "CN*": 0.34}, "most_limiting_step": "None was confirmed. Making CCHNCC* → CCHNC* + C* ten times faster both ways raises the growth a few cycles later from 2.6e-06 to 0.00017, the most of 63 tried that pile up no residue, but that gain fades. Over the last 20 of 200 more cycles the mean growth is 4.1e-10 with that haste, and 1e-08 without. No other step was followed so long."}}, "RPBE": {"outcomes": {"50 to 200 °C": "no growth of Ni, with solid NiO favoured", "225 to 575 °C": "no growth of Ni", "600 to 650 °C": "etching"}, "°C": [100, 150, 200, 250, 300, 350, 400], "Ni in a cycle": [0, 0, 0, 0, 0, 0, 0], "Ni from the precursor alone, with no sink for its carbon": [0, 0, 0, 0, 0, 0, 0], "Ni from the precursor alone, if its residues can form solids, and its carbon graphite, with no barrier": [0, 0, 0, 0, 0, 0, 0], "C left in broken ligands by its first dose": [0, 0, 0, 0, 0, 0, 0], "at_400_°C_where_the_cycles_give_no_growth": {"left_on_each_nm2": {"O*": 5.2}}}, "rev-vdW-DF2, if every adsorbate crowds every other": {"50 to 75 °C": "no growth of Ni", "100 °C": "no growth of Ni, with solid NiO favoured", "125 to 275 °C": "no growth of Ni, with solid C favoured", "300 to 475 °C": "self-limited growth, with solid C favoured", "500 to 650 °C": "no growth of Ni"}}, "one_simulated_cycle": {"about": "Cycle 4 of rev-vdW-DF2's simulation at 325 °C, on each nm². Only the largest amounts are given.", "doses": [{"dose": "Ni(iPr-dad)2", "gases_given_off_less_taken_up": {"H2(g)": 15, "HCN(g)": 1.1, "Ni(iPr-dad)2(g)": -1.1, "CO(g)": 0.5, "CH3CN(g)": 0.18}, "left_after_its_purge": {"CCHNCC*": 3.2, "CHCC*": 1.2, "O*": 0.4, "C2*": 0.14}}, {"dose": "O2", "gases_given_off_less_taken_up": {"O2(g)": -19, "CO2(g)": 14, "H2O(g)": 2.2, "H2(g)": 0.025, "HCN(g)": 0.0066}, "left_after_its_purge": {"O*": 9.4, "CN*": 3.1}}, {"dose": "CH3OH", "gases_given_off_less_taken_up": {"H2(g)": 200, "CH3OH(g)": -100, "CO(g)": 90, "CO2(g)": 7.4, "HCN(g)": 3.2, "HCHO(g)": 2.7, "H2O(g)": 1.9}, "left_after_its_purge": {"CO*": 0.46, "O*": 0.44, "C2*": 0.11}}]}, "simulated_window_up_to_400_°C": {"rev-vdW-DF2": "225 to 400 °C", "r²SCAN+rVV10": "275 to 400 °C", "optB88-vdW": "275 to 400 °C", "RPBE": "none", "agreement": "The functionals disagree on whether there is one.", "rev-vdW-DF2, if every adsorbate crowds every other": "none", "rev-vdW-DF2, if the steps whose tops weren't found have no barrier": "225 to 400 °C", "what the precursor's own deposition leaves of each window if its carbon can also become graphite with no barrier": {"rev-vdW-DF2": "none", "r²SCAN+rVV10": "none", "optB88-vdW": "none"}, "caveat": "Within rev-vdW-DF2's window, a long dose of the precursor by itself favours solid C. It might go on decomposing on that solid, which the model can't show, so a real window may end far lower.", "solids_within_a_cycle": "At 325 °C rev-vdW-DF2 favours solid C after Ni(iPr-dad)2, by 0.95 eV an atom; and NiO after O2, by 0.39 eV an atom; and C after CH3OH, by 0.61 eV an atom. The model keeps such atoms on top, for another dose to remove, so a real film may be less pure, or that solid.", "self-limited growth, without the window's other conditions": {"rev-vdW-DF2": "200 to 400 °C", "r²SCAN+rVV10": "200 to 400 °C", "optB88-vdW": "200 to 400 °C", "RPBE": "none"}}}